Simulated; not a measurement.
{"formula": "C3H6MnN4O4", "space_group": "Pca2_1", "property": "Bader charges", "method": {"name": "r²SCAN+rVV10, with Bader's analysis of the density", "program": "our DFT code", "known_error": "In our tests on over 100 crystals, our DFT code's and VASP's mean charges of an element differed by 0.01 e in the median, and by about 0.3 e at most, in perchlorates, where our DFT code's match a calculation with all the electrons."}, "notes": ["Sites are numbered by element in the order of the structure's list, and are given only where an element's atoms differ by 0.05 e or more.", "A Bader charge is not an oxidation state: in a salt it's usually smaller, and in an alloy it also counts how the atoms share the space.", "Our own script averages the atoms' charges, and gives any maximum of the density on a bond between two like atoms of a non-metal or metalloid to those atoms.", "The remaining notes are on the crystal's structure and ground state.", "Without a U, the gap in r²SCAN+rVV10 of a compound with moments on an open d shell can be several times too narrow.", "r²SCAN+rVV10 can choose the wrong magnetic order, or give one to a crystal that really has none."], "caution": "The crystal's structure or ground state is in some doubt; see the notes after the results.", "structure": {"cell": {"a": 9.741, "b": 8.371, "c": 8.108}, "sites": [["Mn", "4a", 0.0617, 0.2474, 0], ["C", "4a", 0.1849, 0.9913, 0.4661], ["C", "4a", 0.2477, 0.7021, 0.423], ["C", "4a", 0.2496, 0.8667, 0.855], ["O", "4a", 0.0442, 0.2464, 0.7287], ["O", "4a", 0.0657, 0.9675, 0.5217], ["O", "4a", 0.0718, 0.2669, 0.2626], ["O", "4a", 0.2506, 0.1179, 0.4949], ["N", "4a", 0.1413, 0.632, 0.4984], ["N", "4a", 0.1465, 0.6021, 0.9146], ["N", "4a", 0.1836, 0.4852, 0.5371], ["N", "4a", 0.1899, 0.468, 0.986], ["H", "4a", 0.0018, 0.3299, 0.3241], ["H", "4a", 0.0546, 0.1497, 0.6622], ["H", "4a", 0.0903, 0.3306, 0.6645], ["H", "4a", 0.1486, 0.2498, 0.3362], ["H", "4a", 0.1442, 0.8998, 0.8265], ["H", "4a", 0.1907, 0.8682, 0.2403]], "relaxed_in": "r²SCAN+rVV10", "starting_structure": "a measured one from the Crystallography Open Database"}, "values": {"mean_charges_e": {"Mn": 1.59, "C": 0.93, "O": -1.29, "N": -0.48, "H": 0.45}, "charges_of_unlike_sites_e": {"C1": 1.73, "C2": 1.06, "C3": 0.0, "N1": -0.8, "N2": -0.75, "N3": -0.15, "N4": -0.23, "H1": 0.64, "H2": 0.63, "H3": 0.63, "H4": 0.62, "H5": 0.1, "H6": 0.09}, "mean_basin_volumes_Å3": {"Mn": 10.1, "C": 6.8, "O": 16.6, "N": 12.5, "H": 3.1}}, "ground_state": {"method": "r²SCAN+rVV10", "program": "our DFT code", "energy_above_hull_meV_per_atom": 175, "magnetic_order": "antiferromagnetic"}, "notes_on_the_results": {"notes": ["The remaining notes are on the crystal's structure and ground state.", "In rougher runs, whose k-points may differ, another magnetic order lies only 2.5 meV per Mn above the one that is given, and has a gap in r²SCAN+rVV10 that is about 0.3 eV narrower."]}, "run_times": {"this_property": ["Our DFT code, r²SCAN+rVV10 single point with Bader charges (72 atoms, 72 k-points, spin-polarised): 3.3 min on 16 vCPUs (AMD EPYC)."]}}